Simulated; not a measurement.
{"formula": "CaSi7N10", "space_group": "Pc", "property": "electric field gradients and quadrupole couplings", "method": {"name": "r²SCAN", "program": "dft", "known_error": "In our tests on 74 crystals, 83 quadrupole couplings of various elements lay typically 10% from the measured ones, and within 25% four times in five, though small ones can be far off."}, "notes": ["The gradients are for atoms at rest. Vzz is the tensor's principal value of largest size. A coupling is the size of eQVzz/h, for the isotope's tabulated quadrupole moment Q (Stone, IAEA, INDC(NDS)-0833, 2021). A site's number counts its element's sites in the structure's order.", "The remaining notes are on the crystal's structure and ground state.", "The gap in r²SCAN is typically 20 to 30% too narrow, by our tests."], "caution": "Some of these results are doubtful; see the notes after them.", "structure": {"cell": {"a": 6.811, "b": 6.754, "c": 9.602, "beta": 105.55}, "sites": [["Ca", "2a", -0.0026, 0.0087, -0.0032], ["Si", "2a", 0.0594, 0.3735, 0.3113], ["Si", "2a", 0.246, 0.369, 0.63], ["Si", "2a", 0.3701, 0.0238, 0.2949], ["Si", "2a", 0.4254, 0.371, 0.9337], ["Si", "2a", 0.5564, 0.0251, 0.6047], ["Si", "2a", 0.6133, 0.3791, 0.238], ["Si", "2a", 0.7995, 0.3963, 0.5471], ["N", "2a", 0.0244, 0.3765, 0.4896], ["N", "2a", 0.1563, 0.1502, 0.288], ["N", "2a", 0.2079, 0.4214, 0.7975], ["N", "2a", 0.3408, 0.1339, 0.6449], ["N", "2a", 0.413, 0.4613, 0.098], ["N", "2a", 0.4565, 0.1182, 0.95], ["N", "2a", 0.5868, 0.1298, 0.2555], ["N", "2a", 0.6231, 0.4979, 0.397], ["N", "2a", 0.7522, 0.1641, 0.5928], ["N", "2a", 0.8312, 0.4229, 0.1831]], "relaxed_in": "r²SCAN", "starting_structure": "a calculated one from the Materials Project"}, "values": {"sites": {"Ca": {"Vzz_1e21_V_per_m2": -2.92, "asymmetry": 0.57, "isotope": "43Ca", "quadrupole_coupling_size_MHz": 2.88, "highest_NQR_line_MHz": 0.595}, "Si1": {"Vzz_1e21_V_per_m2": -3.27, "asymmetry": 0.43}, "Si2": {"Vzz_1e21_V_per_m2": -1.11, "asymmetry": 0.94}, "Si3": {"Vzz_1e21_V_per_m2": -3.59, "asymmetry": 0.81}, "Si4": {"Vzz_1e21_V_per_m2": -1.41, "asymmetry": 0.75}, "Si5": {"Vzz_1e21_V_per_m2": -4.67, "asymmetry": 0.45}, "Si6": {"Vzz_1e21_V_per_m2": 1.49, "asymmetry": 0.63}, "Si7": {"Vzz_1e21_V_per_m2": -3.29, "asymmetry": 0.59}, "N1": {"Vzz_1e21_V_per_m2": -4.0, "asymmetry": 0.37, "Vzz_axis": "at 86° to its shortest bond (to Si)", "isotope": "14N", "quadrupole_coupling_size_MHz": 1.98, "highest_NQR_line_MHz": 1.67}, "N2": {"Vzz_1e21_V_per_m2": 2.33, "asymmetry": 0.43, "Vzz_axis": "towards a neighbouring Si", "isotope": "14N", "quadrupole_coupling_size_MHz": 1.15, "highest_NQR_line_MHz": 0.985}, "N3": {"Vzz_1e21_V_per_m2": -4.05, "asymmetry": 0.08, "Vzz_axis": "at 78° to its shortest bond (to Si)", "isotope": "14N", "quadrupole_coupling_size_MHz": 2.0, "highest_NQR_line_MHz": 1.54}, "N4": {"Vzz_1e21_V_per_m2": -2.71, "asymmetry": 0.11, "Vzz_axis": "at 77° to its shortest bond (to Si)", "isotope": "14N", "quadrupole_coupling_size_MHz": 1.34, "highest_NQR_line_MHz": 1.04}, "N5": {"Vzz_1e21_V_per_m2": -4.2, "asymmetry": 0.02, "Vzz_axis": "at 90° to its shortest bond (to Si)", "isotope": "14N", "quadrupole_coupling_size_MHz": 2.08, "highest_NQR_line_MHz": 1.57}, "N6": {"Vzz_1e21_V_per_m2": -4.12, "asymmetry": 0.31, "Vzz_axis": "at 86° to its shortest bond (to Si)", "isotope": "14N", "quadrupole_coupling_size_MHz": 2.03, "highest_NQR_line_MHz": 1.68}, "N7": {"Vzz_1e21_V_per_m2": -2.98, "asymmetry": 0.28, "Vzz_axis": "at 69° to its shortest bond (to Si)", "isotope": "14N", "quadrupole_coupling_size_MHz": 1.47, "highest_NQR_line_MHz": 1.21}, "N8": {"Vzz_1e21_V_per_m2": -4.27, "asymmetry": 0.08, "Vzz_axis": "at 86° to its shortest bond (to Si)", "isotope": "14N", "quadrupole_coupling_size_MHz": 2.11, "highest_NQR_line_MHz": 1.63}, "N9": {"Vzz_1e21_V_per_m2": 2.78, "asymmetry": 0.78, "Vzz_axis": "at 23° to its shortest bond (to Si)", "isotope": "14N", "quadrupole_coupling_size_MHz": 1.37, "highest_NQR_line_MHz": 1.3}, "N10": {"Vzz_1e21_V_per_m2": -4.15, "asymmetry": 0.38, "Vzz_axis": "at 84° to its shortest bond (to Si)", "isotope": "14N", "quadrupole_coupling_size_MHz": 2.05, "highest_NQR_line_MHz": 1.73}}}, "ground_state": {"method": "r²SCAN", "program": "dft", "energy_above_hull_meV_per_atom": 54, "magnetic_order": "none"}, "notes_on_the_results": {"notes": ["By Löwdin's projections, N10's p orbital along the axis of Vzz holds 1.70 electrons, and the two across it 1.46 each on average; N5's p orbital along the axis of Vzz holds 1.70 electrons, and the two across it 1.48 each on average; N8's p orbital along the axis of Vzz holds 1.70 electrons, and the two across it 1.47 each on average. These counts move charge from anions to cations, so they compare only between sites with like neighbours, and to about 0.03 electron. In our tests such counts followed large changes of a gradient, but not always those of about 10%.", "Where the asymmetry is near 1, Vzz's sign and axis say little."]}, "run_times": {"this_property": ["r²SCAN single point with electric field gradients (36 atoms, 90 k-points): 16 s on 16 vCPUs (AMD EPYC).", "r²SCAN single point (36 atoms, 90 k-points): 28 s on 16 vCPUs (AMD EPYC).", "Together these used 12 vCPU-minutes."]}}